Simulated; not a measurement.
{"formula": "Ag2In2SiSe6", "space_group": "Cc", "property": "relaxed structure and formation energy", "method": {"name": "r²SCAN+rVV10", "program": "dft", "known_error": "On compounds with a large volume per atom in our tests, it missed measured formation enthalpies by 0.06 eV per atom and volumes by 1.7% on average. Its competing phases and elements may have used any of our builds. Put on one zero, their energies agreed within 0.13 meV per atom in nine of ten, but about one magnetic run in fifty ended in another state."}, "notes": ["A learned potential took the relaxation's first steps, and DFT finished it. No distortion of lower symmetry was looked for, except any that an order of spins or orbitals brings, so the crystal may be unstable against one.", "The hull is built from a list of measured and predicted phases of these elements, in the same method. Most of those were relaxed by a learned potential and then loosely by DFT, which in a few left the potential's cell as it was.", "In our tests the cohesive energies of 22 transition metals missed by 0.4 eV per atom on average, and a compound carries its elements' errors in proportion.", "A label such as Ag1 counts that element's sites, in the structure's order.", "The formation energy is relative to fcc Ag, fcc In, diamond Si and trigonal Se.", "Our list of phases has no other structure of this formula, so none was compared.", "r²SCAN+rVV10 puts Cu's and Ag's filled d levels too high, so such a compound's gap is typically 0.6 to 1.1 eV too narrow, and can close."], "values": {"formation_energy_eV_per_atom": -0.519, "energy_above_hull_meV_per_atom": 0, "cohesive_energy_eV_per_atom": 3.49, "band_gap_eV": 0.85, "gap_is_direct": true, "least_direct_gap_eV": 0.85, "density_g_per_cm3": 5.58, "volume_Å3_per_atom": 25.64, "magnetic_order": "none", "dimensions_of_bonding": 3, "is_polar": true, "nearest_neighbours_Å": {"Si–Se": 2.25, "In–Se": 2.61, "Ag–Se": 2.64}, "neighbours": {"Ag1 and Ag2": "5 Se (4 at 2.64 to 2.80 and 1 at 3.43 to 3.51 Å) [1 more Se at 3.89 to 3.95 Å]", "In1 and In2": "4 Se at 2.61 to 2.65 Å [InSe₄, with angles of 92 to 120°]", "Si": "4 Se (1 at 2.25, 2 at 2.26 and 1 at 2.27 Å) [SiSe₄ tetrahedron, angles 105 to 118°]", "Se1 and Se5": "2 In at 2.61 to 2.63 Å and 2 Ag at 2.64 to 2.69 Å", "Se2 and Se6": "1 Si at 2.25 to 2.26 Å, 1 In at 2.63 to 2.65 Å and 1 Ag at 2.75 to 2.80 Å", "Se3 and Se4": "1 Si at 2.26 to 2.27 Å, 1 In at 2.61 to 2.62 Å and 2 Ag (1 at 2.68 to 2.70 and 1 at 3.43 to 3.51 Å)"}, "shortest_distances_of_other_pairs_Å": {"In–Si": 3.67, "Ag–Si": 3.7, "In–In": 3.91, "Ag–Ag": 3.94}, "lowest_mixture_of_other_formulas": [{"formula": "AgInSe2", "space_group": "I-42d", "share_of_atoms": 0.727, "formation_energy_eV_per_atom": -0.499, "structure_is_from": "the Materials Project"}, {"formula": "SiSe2", "space_group": "P2_1/c", "share_of_atoms": 0.273, "formation_energy_eV_per_atom": -0.504, "structure_is_by_analogy": true}], "energy_above_that_mixture_meV_per_atom": -19}, "measured": ["Measured: band gap 1.68 eV (300 K, optical absorption edge).", "Measured: density 5.5941 g/cm³ (monoclinic, calculated from X-ray cell).", "Measured: optical gap 1.68 eV (single crystal, 300 K, at fixed absorption level 300 cm-1, optical transmission).", "Measured: optical gap 1.68 eV (single crystal, 300 K)."], "structure": {"cell": {"a": 12.702, "b": 7.45, "c": 12.642, "beta": 109.45}, "sites": [["Ag", "4a", 0, 0.0918, 0], ["Ag", "4a", 0.2013, 0.2931, 0.6633], ["In", "4a", 0.0198, 0.4047, 0.3087], ["In", "4a", 0.3376, 0.0598, 0.0079], ["Si", "4a", 0.2723, 0.2356, 0.25], ["Se", "4a", 0.0107, 0.2617, 0.494], ["Se", "4a", 0.1962, 0.0058, 0.8043], ["Se", "4a", 0.1976, 0.2674, 0.0619], ["Se", "4a", 0.2285, 0.4796, 0.335], ["Se", "4a", 0.392, 0.2391, 0.6214], ["Se", "4a", 0.4598, 0.2466, 0.2946]], "relaxed_in": "r²SCAN+rVV10", "before_relaxation": {"source": "a calculated one from the Materials Project", "space_group": "Cc", "cell": {"a": 12.951, "b": 7.597, "c": 12.831, "beta": 109.54}, "sites": [["Ag", "4a", 0, 0.0911, 0], ["Ag", "4a", 0.2014, 0.2961, 0.6625], ["In", "4a", 0.0177, 0.4068, 0.3085], ["In", "4a", 0.3357, 0.0589, 0.0059], ["Si", "4a", 0.2697, 0.2344, 0.2493], ["Se", "4a", 0.0095, 0.2622, 0.4939], ["Se", "4a", 0.1952, 0.0067, 0.8018], ["Se", "4a", 0.1974, 0.2659, 0.0616], ["Se", "4a", 0.2255, 0.4775, 0.3328], ["Se", "4a", 0.391, 0.2373, 0.6207], ["Se", "4a", 0.4558, 0.2457, 0.2971]]}}, "notes_on_the_results": {"notes": ["Through its 5 Se, each Ag shares an edge with 1 Si, and corners with 4 Ag (Ag–Se–Ag 96 to 135°), 7 In and 1 Si. Through its 4 Se, each In shares corners with 7 Ag, 2 In (In–Se–In 97 to 98°) and 2 Si. Through its 4 Se, Si shares edges with 2 Ag, and corners with 2 Ag and 4 In.", "The SiSe₂ in the mixture lies 15 meV per atom below a measured form, which is in space group Ibam (COD 2107125).", "The relaxed crystal is itself among the listed phases, one from the Materials Project, and the Materials Project or the COD lists a sample in its space group.", "No moments survive from a start with parallel spins.", "The band gap is direct, at Γ."]}, "run_times": {"relaxation_and_ground_state": ["The learned potential PET-MAD, first guess at the structure, which DFT may not use (22 atoms): 9 s on 4 vCPUs (Intel Xeon).", "r²SCAN+rVV10 single point, 3 runs (22 atoms): from 23 s (18 k-points, spin-polarised) to 40 s (120 k-points) on 16 vCPUs (AMD EPYC), summing to 93 s.", "r²SCAN+rVV10 relaxation (22 atoms, 32 k-points, 6 steps): 34 s on 16 vCPUs (AMD EPYC).", "r²SCAN+rVV10 single point with band energies, 2 runs (22 atoms, 48 k-points): 18 s (bands at 5 k-points) and 59 s (bands at 87 k-points) on 16 vCPUs (AMD EPYC).", "Together these used 55 vCPU-minutes."]}}